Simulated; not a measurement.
{"formula": "CsBa2PuO6", "space_group": "P2_1/c", "property": "effective masses", "method": {"name": "r²SCAN without spin–orbit coupling or phonons, as the bare bands' conductivity masses, averaged over each edge's carriers at 300 K", "program": "The DFT code and BoltzTraP2 26.3.1", "known_error": "We have no test on magnets or on bands as narrow as its electrons', whose masses depend strongly on the functional, and whose real carriers often hop as small polarons."}, "notes": ["A carrier's mass is the harmonic mean over directions.", "The distance to the next band is the least at one k-point, among the states within 0.1 eV of the edge.", "A density-of-states mass is that of one band with both spins which would hold as many carriers.", "The moments are held in their order, which a real crystal may have lost at 300 K. Another order, even of nearly the same energy, can halve or double a heavy mass.", "In reality an actinide's 5f bands are much changed by spin–orbit coupling and by correlation, which are left out, so the figures for any edge that is made of them are only a rough guide.", "The remaining notes are on the crystal's structure and ground state.", "A partly filled 5f shell has several states in r²SCAN, and a calculation can end in one that is up to 0.1 eV per atom above the lowest, with another gap and another ranking of the magnetic orders.", "r²SCAN puts the filled 5f levels of plutonium too high and the empty ones too low, so the real gap may be much wider than r²SCAN's, as it was by 1.5 to 2 eV in our tests of three dioxides.", "With spin–orbit coupling a gap in r²SCAN is usually too narrow, so it needn't be nearer the real one than the gap without.", "r²SCAN can choose the wrong magnetic order, or give one to a crystal that really has none."], "caution": "The crystal's structure or ground state is in some doubt; see the notes after the results.", "values": {"electron_mass_mₑ": 17, "electron_masses_by_direction_mₑ": {"at 2° from a": 8.4, "at 2° from the normal to the ab plane": 28, "along b": 40}, "electron_density_of_states_mass_mₑ": 11, "effective_density_of_conduction_states_at_300_K_per_cm3": 9.8e+20, "conduction_bottom_at": "Γ", "distance_to_the_next_conduction_band_of_its_spin_eV": 0.0, "distance_to_the_conduction_bottom_of_the_other_spin_eV": 0.14, "hole_mass_mₑ": 2.0, "hole_masses_by_direction_mₑ": {"along b": 1.3, "at 12° from a": 2.1, "at 12° from the normal to the ab plane": 3.8}, "hole_density_of_states_mass_mₑ": 1.2, "effective_density_of_valence_states_at_300_K_per_cm3": 3.3e+19, "valence_top_at": "Γ", "distance_to_the_next_valence_band_of_its_spin_eV": 0.07, "distance_to_the_valence_top_of_the_other_spin_eV": 0.12}, "structure": {"cell": {"a": 6.283, "b": 6.84, "c": 10.998, "beta": 123.88}, "sites": [["Cs", "2a", 0, 0, 0], ["Ba", "4e", 0.2219, 0.0248, 0.7299], ["Pu", "2d", 0.5, 0, 0.5], ["O", "4e", 0.2132, 0.1472, 0.4842], ["O", "4e", 0.2381, 0.7074, 0.8739], ["O", "4e", 0.4449, 0.1296, 0.3203]], "relaxed_in": "r²SCAN", "starting_structure": "a calculated one from the Alexandria database"}, "ground_state": {"method": "r²SCAN", "program": "dft", "energy_above_hull_meV_per_atom": 0, "magnetic_order": "ferromagnetic", "kind_of_order_is_decided_in_this_method": false}, "notes_on_the_results": {"notes": ["The remaining notes are on the crystal's structure and ground state.", "The ground state's moments on plutonium are the spins alone, without the orbital moments that spin–orbit coupling brings. The real moments on plutonium, and their order, may be quite different, or they may vanish.", "The magnetic order is undecided, since the lowest states are too close to rank with confidence.", "The gap depends on the order: in r²SCAN and on the same k-points, another state, with opposed spins and no net moment, has a gap that is 0.07 eV wider."]}, "run_times": {"this_property": ["r²SCAN single point with band energies, 5 runs (20 atoms, 96 k-points, spin-polarised): from 56 s (bands at 320 k-points) to 2.7 min (bands at 252 k-points) on 16 vCPUs, summing to 8.1 min.", "BoltzTraP2, band interpolation and Boltzmann transport (20 atoms, 27 bands, 399 irreducible k-points): 11 s on 4 vCPUs (AMD EPYC).", "Together these used 2.2 vCPU-hours."]}}